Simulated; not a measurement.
{"formula": "CuC2NH2Br", "space_group": "P-1", "property": "orbital make-up of the electronic states", "method": {"name": "r²SCAN+rVV10, with Löwdin's projections of the states", "program": "our DFT code", "known_error": "In our tests on 61 crystals, our DFT code and VASP agreed within 0.05 eV on a centre and 1 point on a share nine times in ten, but another choice of orbitals often changes a share by 10 to 60% of itself, and typically moves a centre by 0.1 eV, or by 0.3 for an early metal's d and 0.7 for a metal's p."}, "notes": ["Our DFT code projects the states on free atoms' orbitals, made orthogonal by Löwdin's method, and our own script averages over energy, so counts and shares are approximate.", "A shell's centre is the mean energy of the middle 80% of its filled states, over all its element's atoms, and its marks are the means around their 10% and 90% points. Its count includes its share of the bonds, so a formally empty shell has one too.", "What a shell has below the lowest energy that is counted, as in the 2s bands of N, O and F, is left out, so its count can be short.", "Energies are from the valence-band top, and states are counted down to −12 eV. A shell may have gaps between its marks, so its centre is a mean and needn't be a level. Weight in a distant band can pull a mark far out, and the centre too.", "The shares of the highest filled and the lowest empty state are means over any states that are degenerate with them. Those within 0.3 eV can differ, since a flatter band nearby can outweigh that state.", "The rest of the states lies in shells that aren't named, such as most elements' outer s, or in no orbital, as between the atoms. Most metals' empty p shells aren't projected on, so their neighbours' counts and shares take in part of that weight.", "These states are calculated without spin–orbit coupling, which would split Br 4p.", "The remaining notes are on the crystal's structure and ground state.", "r²SCAN binds monovalent Cu in halides too weakly against divalent Cu and the metal, by 0.3 to 0.5 eV for each Cu atom in our tests against measurement. So it makes the real CuCl, CuBr and CuI unstable, and halides with less Cu too stable.", "r²SCAN+rVV10 puts Cu's and Ag's filled d levels too high, so such a compound's gap is typically 0.6 to 1.1 eV too narrow, and can close."], "values": {"filled_shells": {"Cu 3d": {"electrons_per_atom": 9.8, "centre_eV": -1.22, "lower_mark_eV": -3.3, "upper_mark_eV": -0.3}, "C 2p": {"electrons_per_atom": 2.4, "centre_eV": -6.61, "lower_mark_eV": -9.8, "upper_mark_eV": -3.1}, "N 2p": {"electrons_per_atom": 3.2, "centre_eV": -6.17, "lower_mark_eV": -9.7, "upper_mark_eV": -3.1}, "H 1s": {"electrons_per_atom": 0.6, "centre_eV": -7.43, "lower_mark_eV": -9.8, "upper_mark_eV": -5.1}, "Br 4p": {"electrons_per_atom": 5.6, "centre_eV": -3.59, "lower_mark_eV": -5.0, "upper_mark_eV": -0.7}}, "shares_within_0.3_eV_of_the_valence_band_top_percent": {"Cu 3d": 71, "Br 4p": 19, "N 2p": 5, "C 2p": 1, "the rest": 3}, "shares_within_0.3_eV_of_the_conduction_band_bottom_percent": {"N 2p": 51, "C 2p": 35, "Cu 3d": 8, "Br 4p": 2, "the rest": 4}, "shares_of_the_highest_filled_state_percent": {"Cu 3d": 71, "Br 4p": 13, "N 2p": 8, "C 2p": 2, "H 1s": 1, "the rest": 5}, "shares_of_the_lowest_empty_state_percent": {"N 2p": 54, "C 2p": 33, "Cu 3d": 7, "Br 4p": 1, "the rest": 5}}, "structure": {"cell": {"a": 3.772, "b": 6.897, "c": 7.734, "alpha": 109.03, "beta": 99.26, "gamma": 95.76}, "sites": [["Cu", "2i", 0.1986, 0.443, 0.3728], ["C", "2i", 0.1148, 0.8262, 0.0098], ["C", "2i", 0.1887, 0.0068, 0.1643], ["N", "2i", 0.0746, 0.1826, 0.1561], ["H", "2i", 0.2102, 0.6857, 0.0181], ["H", "2i", 0.3403, 0.0117, 0.2976], ["Br", "2i", 0.2698, 0.3325, 0.6508]], "relaxed_in": "r²SCAN+rVV10", "starting_structure": "a measured one from the Crystallography Open Database"}, "ground_state": {"method": "r²SCAN+rVV10", "program": "our DFT code", "energy_above_hull_meV_per_atom": 209, "magnetic_order": "none"}, "run_times": {"this_property": ["Our DFT code, r²SCAN+rVV10 single point with density of states (14 atoms, 112 k-points, 1,080-point k-mesh for the density of states): 33 s on 16 vCPUs (AMD EPYC)."]}}